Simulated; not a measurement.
{"formula": "CrCoRuSi", "space_group": "F-43m", "property": "magnetic ground state among collinear orders", "method": {"name": "r²SCAN", "program": "dft", "known_error": "On metals of V to Ni other than oxides and halides in our tests, it told rightly whether a magnet has a net moment or is an antiferromagnet in 82 of 96, made strong magnets' net moments 14% too large on average, and gave moments to 13 of 22 that have no magnetic order. Its competing phases and elements may have used any of our builds. Put on one zero, their energies agreed within 0.13 meV per atom in nine of ten, but about one magnetic run in fifty ended in another state."}, "notes": ["The moments are spins alone, and a site's is that within a sphere whose radius is about 0.4 of its atom's shortest bond.", "The polarisation is averaged over about 0.1 eV.", "r²SCAN puts the magnetic metals Cr, Fe and Co too low in energy beside many of their compounds, so one that has been made can seem unstable, most of all where that element is among its competing phases.", "r²SCAN can give a metal moments that are too large, or that the real one lacks, and can choose the wrong order."], "caution": "Some of these results are doubtful; see the notes after them.", "structure": {"cell": {"a": 5.759}, "sites": [["Cr", "4a", 0, 0, 0], ["Co", "4c", 0.25, 0.25, 0.25], ["Ru", "4d", 0.75, 0.75, 0.75], ["Si", "4b", 0.5, 0.5, 0.5]], "relaxed_in": "r²SCAN", "starting_structure": "a calculated one from the Open Quantum Materials Database"}, "values": {"magnetic_order": "ferromagnetic", "kind_of_order_is_decided_in_this_method": true, "net_moment_μB_per_formula_unit": 3.0, "magnetisation_T": 0.73, "site_moments_μB": {"Cr": 2.0, "Co": 1.21, "Ru": -0.11, "Si": -0.04}, "spin_polarisation_at_fermi_level_percent": 100, "whole_band_gap_of_the_insulating_spin_eV": 1.25, "list_of_orders": [{"order": "parallel spins", "energy_meV_per_magnetic_atom": 0}, {"order": "spins opposed in 1/4 of the Co–Cr pairs at 2.49 Å, none of the Co–Co pairs at 4.07 Å and 1/4 of the Co–Cr pairs at 4.78 Å", "energy_meV_per_magnetic_atom": 29}, {"order": "spins opposed in 1/4 of the Co–Cr pairs at 2.49 Å, half of the Co–Co pairs at 4.07 Å and 7/12 of the Co–Cr pairs at 4.78 Å", "energy_meV_per_magnetic_atom": 38}, {"order": "Co opposed to Cr (spins opposed in all of the Co–Cr pairs at 2.49 Å, none of the Co–Co pairs at 4.07 Å and all of the Co–Cr pairs at 4.78 Å)", "energy_meV_per_magnetic_atom": 205}]}, "ground_state": {"method": "r²SCAN", "program": "dft", "energy_above_hull_meV_per_atom": 84}, "notes_on_the_results": {"notes": ["By their coarse meshes of k-points, the list's energies can be several meV off.", "This is the lowest state found from 15 collinear starts. The list's distances and energies, per Cr or Co atom, are from rougher runs with fewer k-points, on the structure relaxed from parallel spins. With the two compared states relaxed and with the full k-points, the best other state of short period (spins opposed in 1/4 of the Co–Cr pairs at 2.49 Å, half of Co–Co at 4.07 Å and 3/4 of Co–Cr at 4.78 Å) lies 29 meV per Cr or Co atom higher. An order that turns over less often, as with two layers up and two down, or unevenly, as with one spin in four, lies closer to parallel spins, at +24 meV per Cr or Co atom with the full k-points, but isn't counted as the best other state. At least one more order whose period is longer than the shortest in its direction lies closer too, and isn't counted either. The list leaves out further states, from +39 up.", "It is a half-metal, with its gap in the minority spin."]}}